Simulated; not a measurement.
{"formula": "Na10SrSn12", "space_group": "I-43m", "property": "lattice thermal conductivity", "of": {"temperature_K": 600}, "method": {"name": "the phonons' Boltzmann equation with three-phonon, four-phonon and isotope scattering, and wave-like tunnelling between branches, on forces from r²SCAN", "program": "The DFT code, phono3py 4.13 and FourPhonon 1.3, with our own scripts for the force constants", "known_error": "In our tests near 300 K, some in PBEsol, crystals that were too anharmonic for this method or had imaginary modes came out at 0.3 to 4 times the measured value."}, "notes": ["Wavevectors q are in the reciprocal axes of the conventional cell.", "The values leave out spin–orbit coupling."], "caution": "Some of these results are doubtful; see the notes after them.", "structure": {"cell": {"a": 11.261}, "sites": [["Na", "8c", 0.1941, 0.1941, 0.1941], ["Na", "12d", 0.25, 0.5, 0], ["Sr", "2a", 0, 0, 0], ["Sn", "24g", 0.0917, 0.0917, 0.7202]], "relaxed_in": "r²SCAN", "starting_structure": "a measured one from the Crystallography Open Database"}, "values": {"conductivity_W_per_m_K": null}, "ground_state": {"method": "r²SCAN", "program": "dft", "energy_above_hull_meV_per_atom": 0, "magnetic_order": "none"}, "notes_on_the_results": {"notes": ["The conductivity isn't settled, since in displacements as large as thermal motion's at 600 K the cubic forces are 34.2% of the harmonic ones, and we trust force constants of the lattice at rest only up to 30%. The fitted force constants give no imaginary phonon.", "Its phonons' widths are on average 11.6% of their frequencies, where we trust this perturbation theory only up to 8%. The solution itself came to 0.36 W/(m K), as a mean over directions. That and the figures below may be far off, and count as no values. In our tests, crystals that were too anharmonic mostly came out at 0.4 to 0.9 times their measured conductivities, but CuI at 4 times. The force constants were fitted to the forces in 48 randomly displaced supercells, with Born charges found by perturbation theory with r²SCAN.", "The heat capacity is 1.33 MJ/(m³ K). In displacements as large as classical thermal motion's, the cubic forces are 34% of the harmonic ones. The strongest bonds set that figure, which says little of a loosely held atom. Over all the modes, most of which carry little heat, the phonons' widths are on average 11.6% of their frequencies. Four-phonon collisions make 20% of the scattering of those that carry the heat.", "Half of the heat is carried by phonons below 18 cm⁻¹, and nine tenths below 57, in a spectrum that reaches 172. Half is carried by free paths of over 14 nm, in modes that hold 0.23% of the heat capacity. Half is carried by phonons that are faster than 1.4 km/s, and half by those that live longer than 8.5 ps. These medians follow whichever modes still carry the heat, so more scattering can raise them.", "By frequency, in steps of 10 cm⁻¹ from zero, the shares of the heat are 10, 51, 13, 13, 2, 1, 2, 1, 1 and 1%, with 5% above 100. By branch, counted from the lowest at each wavevector, the first 6 carry 23, 24, 24, 3, 3 and 8%, and the other 63 together 14%.", "These are the 8 modes with the largest shares of the heat on this mesh of 343 wavevectors, each with its number of equivalent wavevectors, its frequency, speed and lifetime, and their joint share: branch 3 at q = (1/7, 1/7, 0), ×12, 19 cm⁻¹, 3.0 km/s, 11 ps, 19.9%; branch 2 at q = (1/7, 1/7, 0), ×12, 12 cm⁻¹, 1.8 km/s, 20 ps, 13.5%; branch 1 at q = (1/7, 1/7, 0), ×12, 8 cm⁻¹, 1.3 km/s, 31 ps, 10.3%; branch 6 at q = (2/7, 1/7, 1/7), ×24, 31 cm⁻¹, 2.3 km/s, 3.9 ps, 6.1%; branch 2 at q = (2/7, 1/7, 1/7), ×24, 17 cm⁻¹, 1.5 km/s, 8.5 ps, 5.4%; branch 1 at q = (2/7, 1/7, 1/7), ×24, 15 cm⁻¹, 1.3 km/s, 8.7 ps, 4.2%; branch 3 at q = (2/7, 0, 0), ×6, 23 cm⁻¹, 2.4 km/s, 7.5 ps, 3.6%; branch 1 at q = (3/7, 1/7, 0), ×24, 20 cm⁻¹, 1.2 km/s, 5.8 ps, 2.3%. The modes nearest Γ also stand for the longer waves that the mesh misses, so their shares, and those of the lowest frequencies, depend on the mesh. The four-phonon rates are sampled at random, so the lifetime and share of a mode that is scattered mostly that way can be far off.", "It would be 14% higher without four-phonon scattering, the same with one isotope of each element, and the same by relaxation times. Tunnelling between modes gives 50% of it, or 0.18 W/(m K), which is left out of the shares of the heat above. Our own correction for the longest sound waves, which phono3py's mesh samples poorly, gives 11% of the conductivity. In grains of 100 nm, whose walls scatter every phonon, it is 0.32 W/(m K), or 89% as much. That includes 0.18 W/(m K) of tunnelling, which was calculated again with the walls' scattering added to the modes' widths. Of the heat in those grains, tunnelling aside, half is carried below 19 cm⁻¹ and nine tenths below 68, and the lowest three branches carry 66%. Tunnelling isn't calculated again for the mean values without four-phonon scattering and with one isotope of each element, but is held at 0.18 W/(m K).", "By the fitted force constants, the lowest optical mode at Γ is 26 cm⁻¹, with 97% of its kinetic energy on Sn; and the lowest mode of the waves that double the cell, at N, is 22 cm⁻¹, moving the atoms mostly across the wavevector, with 86% of its kinetic energy on Sn. Under 40 cm⁻¹ the fit can be off by tens of cm⁻¹, and can hide a weak instability. A mode can be low because its atoms are heavy, so these shares needn't show which atom is held most loosely.", "At 600 K its phonons are strongly damped. Heat then also shifts their frequencies, which is left out, and can change the value by a third or more.", "A separate calculation of its harmonic spectrum, by frozen waves, found no imaginary mode at its own wavevectors.", "The remaining notes are on the crystal's structure and ground state.", "At its size, the gap in r²SCAN is typically 20 to 40% too narrow, by our tests, and can be under half the real one."]}, "run_times": {"this_property": ["Drawing of randomly displaced supercells: 2 s on 4 vCPUs (AMD EPYC).", "r²SCAN single point, 52 runs: from 8 s (69 atoms, 2 k-points) to 84 s (115 atoms, 2×2×2 k-mesh) on 16 vCPUs (AMD EPYC), summing to 21 min.", "r²SCAN DFPT permittivity and Born charges with their ground state (23 atoms, 32 k-points, 108-point k-mesh for the density and further k-points of its own for the field's response): 1.8 min on 16 vCPUs (AMD EPYC).", "phono3py and FourPhonon, phonon Boltzmann transport with three-phonon scattering and randomly sampled four-phonon processes, after a fit of force constants to given forces (23 atoms, 343 three-phonon q-points): 1.8 min on 16 vCPUs (AMD EPYC).", "Together these used 6.7 vCPU-hours."]}}